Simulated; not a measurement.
{"formula": "BeZnSi2P4", "space_group": "I-4", "property": "surface energy and band edges", "of": {"face": "(0 0 1)", "terminations": ["half a plane of P, with ZnSi at 1.35 Å beneath it as cut", "half a plane of P, with BeSi at 1.24 Å beneath it as cut"]}, "method": {"name": "r²SCAN on a slab, with HSE06 for the band edges that are marked so", "program": "dft", "known_error": "In our tests on ten faces, ionisation energies were on average 0.4 eV off in HSE06 and 0.8 in r²SCAN, and up to 1.1 and 1.7 too low (MgO), and seven faces' affinities 0.3 and 0.4 eV off on average, and up to 0.9 and 1.2; the surface energy is untested."}, "notes": ["The band edges are the crystal's own, and leave out the face's states in the gap, which either side may hold.", "The cut leaves half of one plane on each side, and a face that ends in a whole plane can have very different values.", "The cut breaks 7.3 Si–P (2.25 to 2.26 Å), 3.6 Be–P (2.20 Å) and 3.6 Zn–P (2.34 Å) bonds per nm², for the two new faces together.", "The slab's two sides differ, so its energy and stress are their means, and any pair of numbers is in the order of the terminations.", "The slab is bare and stoichiometric. A learned potential (PET-OMat) chose its cut and starting positions, from which r²SCAN relaxed it, with its middle held. A reconstruction may have been missed.", "The remaining notes are on the crystal's structure and ground state.", "The gap in r²SCAN is typically 20 to 30% too narrow, by our tests."], "caution": "Some of these results are doubtful; see the notes after them.", "structure": {"cell": {"a": 5.242, "c": 10.356}, "sites": [["Be", "2a", 0, 0, 0], ["Zn", "2c", 0, 0.5, 0.25], ["Si", "2b", 0, 0, 0.5], ["Si", "2d", 0, 0.5, 0.75], ["P", "8g", 0.2372, 0.2519, 0.8803]], "relaxed_in": "r²SCAN", "starting_structure": "a calculated one from the Open Quantum Materials Database", "slab": {"atoms": 64, "thickness_A": 20.7, "surface_cell": {"a": 5.24, "b": 10.48, "gamma": 90.0}}}, "values": {"mean_surface_energy_J_per_m2": 1.38, "ionisation_energy_eV": [5.94, 6.07], "electron_affinity_eV": [4.38, 4.51], "ionisation_energy_hse06_eV": [6.23, 6.36], "electron_affinity_hse06_eV": [4.27, 4.4], "filled_surface_states_above_valence_top_eV": 0.35, "empty_surface_states_below_conduction_bottom_eV": 0.72, "mean_tensile_surface_stress_averaged_over_directions_N_per_m": 1.4, "outer_atoms_move_out_from_slab_middle_A": [{"P": 0.05}, {"P": -0.02}]}, "ground_state": {"method": "r²SCAN", "program": "dft", "energy_above_hull_meV_per_atom": 10, "magnetic_order": "none"}, "notes_on_the_results": {"notes": ["Relaxing forms new P–P bonds of 2.26 Å.", "It moves Si atoms by up to 1.0 Å, so the values are of a face that has rearranged, and may no longer end as it was cut.", "Another cut of this face gives 1.38 J/m², as the mean of its two sides.", "Another cut of this face, which the learned potential puts about as low or lower, wasn't calculated to the end or failed a check."]}, "run_times": {"this_property": ["The learned potential PET-OMat, first guess at the structure, which DFT may not use (8 atoms): 10 s on 4 vCPUs (AMD EPYC).", "The learned potential PET-OMat, screening and relaxations of candidate slabs, 3 runs (at most 128 atoms): from 57 s (1 face) to 3.6 min (14 faces) on 16 vCPUs (AMD EPYC), summing to 5.5 min.", "r²SCAN single point, 26 runs: from 10 s (16 atoms, 72 k-points) to 4.8 min (80 atoms, 54 k-points, cell with vacuum) on 16 vCPUs, summing to 24 min.", "r²SCAN single point, 6 runs: from 6 s (8 atoms, 112 k-points) to 40 s (32 atoms, 16 k-points, cell with vacuum) on 4 vCPUs (AMD EPYC), summing to 1.7 min.", "r²SCAN relaxation in a fixed cell (24 atoms, 9 k-points, cell with vacuum, 6 steps): 32 s on 4 vCPUs (AMD EPYC).", "r²SCAN relaxation in a fixed cell, 8 runs (cell with vacuum): from 25 s (40 atoms, 9 k-points, 5 steps) to 2.6 min (80 atoms, 24 k-points, 5 steps) on 16 vCPUs (AMD EPYC), summing to 7.6 min.", "r²SCAN single point with band energies, 3 runs (cell with vacuum): from 36 s (40 atoms, 16 k-points, bands at 20 k-points) to 1.7 min (64 atoms, 18 k-points, bands at 22 k-points) on 16 vCPUs (AMD EPYC), summing to 3.6 min.", "r²SCAN single point with band energies, 2 runs (8 atoms, bands at 1 k-point): 9 s (75 k-points) and 9 s (4×4×4 k-mesh) on 4 vCPUs (AMD EPYC).", "HSE06 single point with band energies (8 atoms, 75 k-points, bands at 4 k-points): 15 s on 16 vCPUs (AMD EPYC).", "HSE06 single point, 4 runs (cell with vacuum): from 81 s (24 atoms, 4 k-points) to 31 min (48 atoms, 12 k-points) on 16 vCPUs (AMD EPYC), summing to 68 min.", "Together these used 29 vCPU-hours.", "These runs were for 6 cuts of its faces together."]}}